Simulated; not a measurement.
{"formula": "Cs3Tb2DyS6", "space_group": "C2/m", "property": "refractive index and optical absorption", "method": {"name": "r²SCAN+rVV10 by independent particles, moved to HSE06's gap, without excitons, local fields, phonons or spin–orbit coupling", "program": "our DFT code", "known_error": "We have no test with 4f electrons held in the core, and in our tests on 54 other crystals with direct gaps over 1.2 eV, it missed the refractive index measured below the gap by 3% on average."}, "notes": ["The 4f electrons of Tb and Dy are held in the core, so every transition from or to them is missing, and the real crystal can absorb light below these onsets.", "The onsets share the error of HSE06's gap. In our tests on six semiconductors with 4f electrons in the core, HSE06's gap was narrower than the measured one, mostly an edge of absorption, by 0.35 eV on average and by up to 0.6.", "Coordinates of k are in the reciprocal axes of the conventional cell.", "The remaining notes are on the crystal's structure and ground state.", "Tb and Dy are calculated as trivalent, with their 4f electrons held in the core, so those moments and levels are left out. Their PAW files are pslibrary's, regenerated with an added f projector that was set by agreement with VASP.", "The gap in r²SCAN+rVV10 is usually too narrow, but the 4f levels that are left out, above all Pr's and Tb's, can really lie inside a wide gap, and make the real one narrower still."], "values": {"refractive_index_at_long_wavelengths": 2.18, "electronic_permittivity": 4.75, "refractive_index_at_589_nm": 2.28, "refractive_index_at_589_nm_by_polarisation": {"perpendicular to the ab plane": 2.23, "along a": 2.31, "along b": 2.31}, "birefringence_at_long_wavelengths": 0.058, "birefringence_at_589_nm": 0.074, "abbe_number": 15, "onset_of_direct_absorption_at_1_per_μm_eV": 3.56, "onset_above_band_gap_eV": 0.57, "onset_of_direct_absorption_at_10_per_μm_eV": 3.71, "direct_absorption_at_589_nm_per_μm": 0, "efficiency_of_an_ideal_solar_cell_0.5_μm_thick_by_direct_absorption_percent": 0.9}, "structure": {"cell": {"a": 7.043, "b": 12.2, "c": 8.36, "beta": 106.31}, "sites": [["Cs", "2a", 0, 0, 0], ["Cs", "4g", 0, 0.3331, 0], ["Tb", "4h", 0, 0.1666, 0.5], ["Dy", "2d", 0, 0.5, 0.5], ["S", "4i", 0.2291, 0, 0.6835], ["S", "8j", 0.2271, 0.334, 0.6833]], "relaxed_in": "r²SCAN+rVV10", "starting_structure": "a calculated one from the Alexandria database"}, "ground_state": {"method": "r²SCAN+rVV10", "program": "our DFT code", "energy_above_hull_meV_per_atom": 3, "magnetic_order_without_4f_moments": "none"}, "notes_on_the_results": {"notes": ["Every transition is moved up by 0.62 eV, which makes the least direct gap 3.33 eV, as in HSE06. The band gap in HSE06 is 2.99 eV, and without phonons nothing is absorbed between the two.", "The transition across r²SCAN+rVV10's least direct gap, at a point near k = (0.5, 0.39, −0.5), is forbidden or nearly so: its Kane energy 2|p|²/m is under 0.01 eV. The first transition at that point whose mean Kane energy is 1 eV or more lies 0.26 eV higher.", "The polarisations' onsets lie close together: their spread, from where one reaches 1 per μm to where all do, is 0.04 eV.", "Up to 10 eV, the mean ε₂, smoothed by 0.1 eV, has peaks of 5.1 at 4.6 eV and 8.6 at 7.8 eV.", "Sunlight (AM1.5G) offers 1.9 mA/cm² above the band gap of 2.99 eV, of which a film 500 nm thick on a mirror, with no reflection at its front, absorbs 0.4 by direct transitions. With only the radiative loss of a perfect absorber with that gap, a film's efficiency would be 0.9%. With so indirect a gap a real film also absorbs with a phonon's help, as silicon does, and could be far more efficient."]}, "run_times": {"this_property": ["Our DFT code, HSE06 single point with band energies (12 atoms, 30 k-points, bands at 5 k-points): 2.3 min on 16 vCPUs (Intel Xeon).", "Our DFT code, r²SCAN+rVV10 single point with independent-particle optics (12 atoms, 48 k-points, 125 bands, k·p interpolation between the k-points): 6.0 min on 4 vCPUs (Intel Xeon).", "Our DFT code, r²SCAN+rVV10 single point with independent-particle optics (12 atoms, 48 k-points, 1 k-point for the optics, 42 empty bands): 1.7 min on 4 vCPUs (Intel Xeon).", "Together these used 68 vCPU-minutes."]}}